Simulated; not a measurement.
{"formula": "Sr8ZnIn2", "space_group": "C2/m", "property": "orbital make-up of the electronic states", "method": {"name": "r²SCAN, with Löwdin's projections of the states", "program": "our DFT code", "known_error": "In our tests on 61 crystals, our DFT code and VASP agreed within 0.05 eV on a centre and 1 point on a share nine times in ten, but another choice of orbitals often changes a share by 10 to 60% of itself, and typically moves a centre by 0.1 eV, or by 0.3 for an early metal's d and 0.7 for a metal's p."}, "notes": ["Our DFT code projects the states on free atoms' orbitals, made orthogonal by Löwdin's method, and our own script averages over energy, so counts and shares are approximate.", "The remaining notes are on the crystal's structure and ground state.", "r²SCAN can give a metal moments that are too large, or that the real one lacks, and can choose the wrong order."], "caution": "The crystal's structure or ground state is in some doubt; see the notes after the results.", "structure": {"cell": {"a": 20.481, "b": 5.778, "c": 8.008, "beta": 108.94}, "sites": [["Sr", "4i", 0.0968, 0, 0.4385], ["Sr", "4i", 0.1632, 0, 0.9574], ["Sr", "4i", 0.2941, 0, 0.6953], ["Sr", "4i", 0.4717, 0, 0.2087], ["Zn", "2a", 0, 0, 0], ["In", "4i", 0.3185, 0, 0.2974]], "relaxed_in": "r²SCAN", "starting_structure": "a calculated one from the Alexandria database"}, "values": {"filled_shells": null, "shares_at_the_fermi_level_percent": null}, "ground_state": {"method": "r²SCAN", "program": "our DFT code", "energy_above_hull_meV_per_atom": 18, "magnetic_order": "antiferromagnetic", "kind_of_order_is_decided_in_this_method": false}, "notes_on_the_results": {"notes": ["A run for this analysis departs from the ground state's: a moment differs by 0.18 μB. So one of the two isn't converged, or they are in different states. For that reason its figures, which follow, don't count as the crystal's values. Filled states per atom, of the shells that this analysis covers, with their centre, and in brackets their mean energies around the 10% and the 90% mark: Zn 3d, 10.0 electrons at −6.96 eV (−6.98 to −6.94); In 5s, 1.7 electrons at −5.04 eV (−5.46 to −2.91); In 5p, 3.8 electrons at −0.91 eV (−1.99 to −0.26). Energies are from the Fermi level, and states are counted down to −17 eV. A shell may have gaps between its marks, and a little weight in a distant band can pull either one far out.", "A run for this analysis departs from the ground state's: a moment differs by 0.18 μB. So one of the two isn't converged, or they are in different states. For that reason its figures, which follow, don't count as the crystal's values. States at the Fermi level, per eV and per atom of each element: Sr 4d 0.460, Zn 3d 0.005, In 5s 0.010 and In 5p 0.412. So the states there are 65% Sr 4d, 15% In 5p and 20% in other orbitals. The d shell of Sr is wide enough to take in part of its neighbours' states, so its share can be too high. All the states, of both spins, per eV and atom: 0.516 at the Fermi level. Below it they average 0.791 over 0.3 eV and 0.749 over 1.5 eV, and above it 0.628 and 0.898. Within 1.5 eV of the Fermi level, and averaged over about 0.1 eV, that density is highest (1.44) at +1.30 eV. It is lowest (0.29) at the lower end of that range.", "The remaining notes are on the crystal's structure and ground state.", "The magnetic order is undecided, since the lowest states are too close to rank with confidence."]}, "run_times": {"this_property": ["Our DFT code, r²SCAN single point with density of states, 8 runs (22 atoms, 432-point k-mesh for the density of states, spin-polarised): from 11 min (90 k-points) to 26 min (189 k-points) on 16 vCPUs (AMD EPYC), summing to 2.3 h.", "Of these, the runs added for the analysis of the shells (methods run: r²SCAN) used 19 vCPU-hours.", "Of these, the runs added for the analysis of the Fermi level (methods run: r²SCAN) used 19 vCPU-hours.", "A calculation may also rest on runs that weren't added for it."]}}